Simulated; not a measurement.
{"formula": "C4H14MoN2S4", "space_group": "P-1", "property": "electric field gradients and quadrupole couplings", "method": {"name": "r²SCAN+rVV10", "program": "dft", "known_error": "In our tests on 74 crystals, 83 quadrupole couplings of various elements lay typically 10% from the measured ones, and within 25% four times in five, though small ones can be far off."}, "notes": ["The gradients are for atoms at rest. Vzz is the tensor's principal value of largest size. A coupling is the size of eQVzz/h, for the isotope's tabulated quadrupole moment Q (Stone, IAEA, INDC(NDS)-0833, 2021). A site's number counts its element's sites in the structure's order.", "Our tests had no ²H, and no ¹⁴N in a molecule. Where water or a CH₃, NH₃ or NH₄ group turns, a measured coupling is an average, and can be far smaller.", "The remaining notes are on the crystal's structure and ground state.", "In a crystal of molecules, the gap in r²SCAN+rVV10 was typically 35 to 45% narrower than by G₀W₀ in our tests."], "caution": "Some of these results are doubtful; see the notes after them.", "structure": {"cell": {"a": 7.127, "b": 8.16, "c": 10.324, "alpha": 78.94, "beta": 81.97, "gamma": 83.27}, "sites": [["N", "2i", 0.221, 0.2186, 0.073], ["N", "2i", 0.2335, 0.758, 0.4495], ["H", "2i", 0.0932, 0.1983, 0.1329], ["H", "2i", 0.0959, 0.8098, 0.4387], ["H", "2i", 0.1674, 0.5114, 0.5226], ["H", "2i", 0.1719, 0.4772, 0.0723], ["H", "2i", 0.1961, 0.5706, 0.3469], ["H", "2i", 0.1968, 0.2161, 0.9774], ["H", "2i", 0.2585, 0.7743, 0.5423], ["H", "2i", 0.3201, 0.3631, 0.1899], ["H", "2i", 0.3199, 0.1189, 0.1003], ["H", "2i", 0.3246, 0.825, 0.3769], ["H", "2i", 0.4251, 0.6846, 0.9963], ["H", "2i", 0.4524, 0.4158, 0.6451], ["H", "2i", 0.4282, 0.4345, 0.8883], ["H", "2i", 0.469, 0.3826, 0.4068], ["Mo", "2i", 0.2231, 0.032, 0.7315], ["C", "2i", 0.2546, 0.5776, 0.4377], ["C", "2i", 0.289, 0.3789, 0.0873], ["C", "2i", 0.461, 0.5066, 0.4339], ["C", "2i", 0.4638, 0.4198, 0.99], ["S", "2i", 0.025, 0.8451, 0.1652], ["S", "2i", 0.1998, 0.7593, 0.767], ["S", "2i", 0.2356, 0.129, 0.5187], ["S", "2i", 0.4789, 0.0833, 0.808]], "relaxed_in": "r²SCAN+rVV10", "starting_structure": "a measured one from the Crystallography Open Database"}, "values": {"sites": {"N1": {"Vzz_1e21_V_per_m2": 1.89, "asymmetry": 0.33, "Vzz_axis": "towards a neighbouring C", "isotope": "14N", "quadrupole_coupling_size_MHz": 0.932, "highest_NQR_line_MHz": 0.777}, "N2": {"Vzz_1e21_V_per_m2": 1.74, "asymmetry": 0.11, "Vzz_axis": "towards a neighbouring C", "isotope": "14N", "quadrupole_coupling_size_MHz": 0.858, "highest_NQR_line_MHz": 0.667}, "H1": {"Vzz_1e21_V_per_m2": 2.66, "asymmetry": 0.02, "isotope": "2H", "quadrupole_coupling_size_MHz": 0.184, "highest_NQR_line_MHz": 0.139}, "H2": {"Vzz_1e21_V_per_m2": 2.82, "asymmetry": 0.03, "isotope": "2H", "quadrupole_coupling_size_MHz": 0.195, "highest_NQR_line_MHz": 0.148}, "H3": {"Vzz_1e21_V_per_m2": 2.68, "asymmetry": 0.05, "isotope": "2H", "quadrupole_coupling_size_MHz": 0.185, "highest_NQR_line_MHz": 0.141}, "H4": {"Vzz_1e21_V_per_m2": 2.67, "asymmetry": 0.07, "isotope": "2H", "quadrupole_coupling_size_MHz": 0.184, "highest_NQR_line_MHz": 0.142}, "H5": {"Vzz_1e21_V_per_m2": 2.69, "asymmetry": 0.06, "isotope": "2H", "quadrupole_coupling_size_MHz": 0.186, "highest_NQR_line_MHz": 0.142}, "H6": {"Vzz_1e21_V_per_m2": 2.95, "asymmetry": 0.04, "isotope": "2H", "quadrupole_coupling_size_MHz": 0.204, "highest_NQR_line_MHz": 0.155}, "H7": {"Vzz_1e21_V_per_m2": 2.79, "asymmetry": 0.03, "isotope": "2H", "quadrupole_coupling_size_MHz": 0.193, "highest_NQR_line_MHz": 0.146}, "H8": {"Vzz_1e21_V_per_m2": 2.68, "asymmetry": 0.08, "isotope": "2H", "quadrupole_coupling_size_MHz": 0.185, "highest_NQR_line_MHz": 0.142}, "H9": {"Vzz_1e21_V_per_m2": 2.74, "asymmetry": 0.03, "isotope": "2H", "quadrupole_coupling_size_MHz": 0.19, "highest_NQR_line_MHz": 0.144}, "H10": {"Vzz_1e21_V_per_m2": 2.75, "asymmetry": 0.03, "isotope": "2H", "quadrupole_coupling_size_MHz": 0.19, "highest_NQR_line_MHz": 0.144}, "H11": {"Vzz_1e21_V_per_m2": 2.63, "asymmetry": 0.05, "isotope": "2H", "quadrupole_coupling_size_MHz": 0.182, "highest_NQR_line_MHz": 0.139}, "H12": {"Vzz_1e21_V_per_m2": 2.65, "asymmetry": 0.04, "isotope": "2H", "quadrupole_coupling_size_MHz": 0.183, "highest_NQR_line_MHz": 0.139}, "H13": {"Vzz_1e21_V_per_m2": 2.69, "asymmetry": 0.05, "isotope": "2H", "quadrupole_coupling_size_MHz": 0.186, "highest_NQR_line_MHz": 0.142}, "H14": {"Vzz_1e21_V_per_m2": 2.69, "asymmetry": 0.07, "isotope": "2H", "quadrupole_coupling_size_MHz": 0.186, "highest_NQR_line_MHz": 0.142}, "Mo": {"Vzz_1e21_V_per_m2": -0.88, "asymmetry": 0.34, "isotope": "95Mo", "quadrupole_coupling_size_MHz": 0.467, "highest_NQR_line_MHz": 0.137}, "C1": {"Vzz_1e21_V_per_m2": 3.82, "asymmetry": 0.15}, "C2": {"Vzz_1e21_V_per_m2": 3.75, "asymmetry": 0.11}, "C3": {"Vzz_1e21_V_per_m2": -0.84, "asymmetry": 1.0}, "C4": {"Vzz_1e21_V_per_m2": -0.86, "asymmetry": 0.89}, "S1": {"Vzz_1e21_V_per_m2": -1.31, "asymmetry": 0.42, "isotope": "33S", "quadrupole_coupling_size_MHz": 2.19, "highest_NQR_line_MHz": 1.13}, "S2": {"Vzz_1e21_V_per_m2": 1.82, "asymmetry": 0.37, "isotope": "33S", "quadrupole_coupling_size_MHz": 3.06, "highest_NQR_line_MHz": 1.57}, "S3": {"Vzz_1e21_V_per_m2": -1.28, "asymmetry": 0.73, "isotope": "33S", "quadrupole_coupling_size_MHz": 2.15, "highest_NQR_line_MHz": 1.17}, "S4": {"Vzz_1e21_V_per_m2": 2.19, "asymmetry": 0.12, "isotope": "33S", "quadrupole_coupling_size_MHz": 3.68, "highest_NQR_line_MHz": 1.84}}}, "ground_state": {"method": "r²SCAN+rVV10", "program": "dft", "energy_above_hull_meV_per_atom": 60, "magnetic_order": "none"}, "notes_on_the_results": {"notes": ["By Löwdin's projections, N1's p orbital along the axis of Vzz holds 1.27 electrons, and the two across it 1.40 each on average; N2's p orbital along the axis of Vzz holds 1.27 electrons, and the two across it 1.40 each on average. These counts move charge from anions to cations, so they compare only between sites with like neighbours, and to about 0.03 electron. In our tests an imbalance of under 0.2 electron followed the gradient poorly.", "Where the asymmetry is near 1, Vzz's sign and axis say little."]}, "run_times": {"this_property": ["r²SCAN+rVV10 single point with electric field gradients (50 atoms, 72 k-points): 22 s on 16 vCPUs (AMD EPYC).", "r²SCAN+rVV10 single point (50 atoms, 72 k-points): 29 s on 16 vCPUs (AMD EPYC).", "Together these used 14 vCPU-minutes."]}}